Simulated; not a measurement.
{"formula": "RbGaCl4", "space_group": "Pnma", "property": "spin–orbit splittings at the band edges", "method": {"name": "r²SCAN with spin–orbit coupling", "program": "dft", "known_error": "In our tests on 11 semiconductors with no atom heavier than tellurium, r²SCAN's split-off energies were typically 5% under the measured ones (in Carrier and Wei, arXiv:cond-mat/0403409), while its gaps are usually too narrow, and its spin splittings have had only one test against measurement (Sakano et al., arXiv:1205.3005)."}, "notes": ["The bands, and so the gap, were made self-consistent with spin–orbit coupling, with no atom moved.", "The crystal has an inversion, which with time reversal keeps every level twofold, so no band's spins are split.", "The remaining notes are on the crystal's structure and ground state.", "The gap of a halide in r²SCAN+rVV10 is typically 25 to 35% too narrow, by our tests."], "values": {"r²SCAN_gap_without_the_coupling_eV": 5.21, "r²SCAN_gap_with_the_coupling_eV": 5.2, "valence_top_at": "Γ", "conduction_bottom_at": "Γ", "valence_spin_splitting_meV": 0, "valence_spin_splitting_coefficient_α_eV_Å": 0, "conduction_spin_splitting_meV": 0, "conduction_spin_splitting_coefficient_α_eV_Å": 0}, "structure": {"cell": {"a": 10.961, "b": 6.985, "c": 9.237}, "sites": [["Rb", "4c", 0.1835, 0.25, 0.181], ["Ga", "4c", 0.0696, 0.25, 0.6892], ["Cl", "4c", 0.2321, 0.25, 0.5541], ["Cl", "4c", 0.4012, 0.25, 0.9349], ["Cl", "8d", 0.077, -0.0008, 0.8298]], "relaxed_in": "r²SCAN+rVV10", "starting_structure": "a measured one from the Crystallography Open Database"}, "ground_state": {"method": "r²SCAN+rVV10", "program": "dft", "energy_above_hull_meV_per_atom": 0, "magnetic_order": "none"}, "notes_on_the_results": {"notes": ["Without the coupling, neither edge is a threefold level that lies clear of the other bands, so no split-off energy is given."]}, "run_times": {"this_property": ["r²SCAN single point (24 atoms, 16 k-points): 22 s on 4 vCPUs (AMD EPYC).", "r²SCAN single point (24 atoms, 60 k-points): 15 s on 16 vCPUs (AMD EPYC).", "r²SCAN single point with band energies (24 atoms, 16 k-points, bands at 40 k-points): 17 s on 16 vCPUs (AMD EPYC).", "r²SCAN single point with band energies (24 atoms, 16 k-points, bands at 4 k-points): 17 s on 4 vCPUs (AMD EPYC).", "r²SCAN+SOC single point with band energies (24 atoms, 16 k-points, with a search for the band edges over many further k-points): 31 s on 16 vCPUs (AMD EPYC).", "Together these used 19 vCPU-minutes."]}}